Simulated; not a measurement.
{"formula": "MgCrB4", "space_group": "P6/mmm", "property": "magnetic ordering temperature, exchange couplings and magnons", "method": {"name": "r²SCAN linear response, with a classical Monte Carlo", "program": "The DFT code and UppASD 6.0.2"}, "notes": ["The spins are turned slightly, with all the electrons free to relax, and the energy is mapped on E = −Σ J e·e over pairs of unit vectors, so a positive J favours parallel spins.", "The model leaves out anisotropy, which can hold a collinear order against a small gain.", "The Curie–Weiss temperature is much rougher than an ordering temperature, and can have the wrong sign where couplings compete.", "A coupling's neighbours are the number of such pairs that an atom of its first site has, on average.", "The remaining notes are on the crystal's structure and ground state.", "r²SCAN can give a metal moments that are too large, or that the real one lacks, and can choose the wrong order."], "caution": "Some of these results are doubtful; see the notes after them.", "values": {"neel_temperature_K": null, "mean_field_temperature_K": null, "curie_weiss_temperature_K": -718, "model_keeps_the_order": false, "magnon_bandwidth_meV": null, "mean_spins_with_what_they_induce_μB": {"Cr": 2.26}, "chief_couplings": [{"pair": "Cr–Cr", "distance_Å": 3.01, "neighbours": 2, "spins": "parallel", "J_meV": -60.7}, {"pair": "Cr–Cr", "distance_Å": 3.01, "neighbours": 4, "spins": "opposed", "J_meV": -11.1}, {"pair": "Cr–Cr", "distance_Å": 5.21, "neighbours": 2, "spins": "parallel", "J_meV": -29.2}, {"pair": "Cr–Cr", "distance_Å": 5.21, "neighbours": 4, "spins": "opposed", "J_meV": -6.2}, {"pair": "Cr–Cr", "distance_Å": 6.01, "neighbours": 2, "spins": "parallel", "J_meV": -20.9}, {"pair": "Cr–Cr", "distance_Å": 6.01, "neighbours": 4, "spins": "parallel", "J_meV": 9.0}, {"pair": "Cr–Cr", "distance_Å": 7.96, "neighbours": 4, "spins": "parallel", "J_meV": 16.1}, {"pair": "Cr–Cr", "distance_Å": 7.96, "neighbours": 8, "spins": "opposed", "J_meV": -5.1}, {"pair": "Cr–Cr", "distance_Å": 8.48, "neighbours": 4, "spins": "opposed", "J_meV": 2.4}, {"pair": "Cr–Cr", "distance_Å": 8.48, "neighbours": 8, "spins": "parallel", "J_meV": 1.5}, {"pair": "Cr–Cr", "distance_Å": 9.02, "neighbours": 2, "spins": "parallel", "J_meV": 22.7}, {"pair": "Cr–Cr", "distance_Å": 9.02, "neighbours": 4, "spins": "opposed", "J_meV": 2.5}, {"pair": "Cr–Cr", "distance_Å": 13.11, "neighbours": 4, "spins": "parallel", "J_meV": -10.8}, {"pair": "Cr–Cr", "distance_Å": 13.11, "neighbours": 8, "spins": "opposed", "J_meV": 0.6}]}, "structure": {"cell": {"a": 3.007, "c": 6.688}, "sites": [["Mg", "1a", 0, 0, 0], ["Cr", "1b", 0, 0, 0.5], ["B", "4h", "1/3", "2/3", 0.2686]], "relaxed_in": "r²SCAN", "starting_structure": "a calculated one from the Open Quantum Materials Database"}, "ground_state": {"method": "r²SCAN", "program": "dft", "energy_above_hull_meV_per_atom": null, "magnetic_order": "antiferromagnetic"}, "notes_on_the_results": {"notes": ["In this calculation it is a metal.", "All of one atom's couplings add up to: Cr +31.4 meV. In such a sum each counts as positive where it favours this order. The model fades them out between 12 and 24 Å, and each sum is of the faded ones, though the chief couplings are given whole. Pairs that the crystal's symmetry relates have different couplings in this order, which no Heisenberg model on a rigid lattice would give. One cause may be that the order strains the cell, so that the pairs' lengths differ from those listed by up to 0.05 Å. The couplings are therefore averaged, and then add up to: Cr +116 meV. In the model, parallel spins lie 151 meV per spin above this order, with the structure held.", "In the model this order is stable against every small turn, so no spiral, canting or other order lies lower. That is for the averaged couplings. With those that were calculated, a small turn lowers this order's energy markedly, so a canted state or another order may lie lower.", "In a classical Monte Carlo (UppASD) it orders at 284 K, against 450 K in mean field. Couplings that oppose this order cancel 62% of those that favour it. The Monte Carlo's figure is sensitive to errors in that share.", "Magnons, by UppASD's linear spin-wave theory without anisotropy: their band is 157 meV wide, and long waves travel at 93 km/s in the fastest direction. The long waves' speed in the slowest direction couldn't be settled. The higher magnons would be broadened by the electrons' spin flips.", "Since the couplings that were calculated leave this order far from stable, neither its ordering temperatures nor its magnons count as values.", "The response is on a k-mesh of 960 points, with a smearing of 0.1 eV.", "A metal's distant couplings converge slowly. In our test on 142 metals of up to 16 atoms, by the force theorem, a k-mesh 1.5 times as fine, with the couplings faded out by 36 Å, changed the mean-field temperature by a median 1%. It changed those stiffnesses and magnon speeds that we would give as values by a median 3%, and one in ten by over 14%, and it reversed the order's stability against small turns in 9 of the metals.", "The remaining notes are on the crystal's structure and ground state.", "The energy above the hull isn't given, since it didn't pass our checks.", "Learned potentials relaxed some other structures of this formula and put them higher, and DFT didn't calculate them, so one may still be lower.", "In its magnetic order, a distortion strains the crystal by up to 0.6%, which is averaged out in the structure that is given."]}, "run_times": {"this_property": ["r²SCAN single point (12 atoms, 200 k-points, spin-polarised, light settings): 9 s on 4 vCPUs (AMD EPYC).", "r²SCAN single point with exchange couplings (12 atoms, 960 k-points, spin-polarised): 7.5 min on 8 vCPUs (Intel Xeon).", "UppASD, classical Heisenberg Monte Carlo temperature scan with the model's ground state and spin waves (2 spins and 1,132 couplings per cell, supercells of some thousands of spins): 3.9 min on 4 vCPUs (AMD EPYC).", "Together these used 76 vCPU-minutes."]}}